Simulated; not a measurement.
{"formula": "OsAs2", "space_group": "Pnnm", "property": "relaxed structure and ground state", "method": {"name": "optB86b-vdW", "program": "VASP 6.6.1", "in_general": "The crystal is relaxed with density functional theory in VASP, a plane-wave PAW code, using optB86b-vdW, a nonlocal van der Waals functional, with spin. DFT starts from a learned potential's guess (PET-MAD or PET-OMat) where that lies near the starting structure, and from the starting structure too where the guess goes far. A few collinear magnetic orders are tried wherever a moment survives, and the relaxation keeps the starting symmetry unless such an order lowers it. All this is at 0 K, for perfectly ordered crystals, without zero-point energy, spin–orbit coupling or a Hubbard U. VASP gives the energies, forces and stresses, and our own optimiser moves the atoms and the cell, with the stress corrected for the finite cutoff."}, "values": {"volume_Å3_per_atom": 17.14, "density_g_per_cm3": 10.98, "formation_energy_eV_per_atom": -0.205, "band_gap_eV": 0.6, "least_direct_gap_eV": 0.9, "magnetic_order": "none"}, "structure": {"cell": {"a": 5.448, "b": 6.225, "c": 3.033}, "sites": [["Os", "2a", 0, 0, 0], ["As", "4g", 0.1705, 0.3653, 0]], "relaxed_in": "optB86b-vdW", "starting_structure": "a measured one from the Crystallography Open Database", "before_relaxation": {"space_group": "Pnnm", "cell": {"a": 5.412, "b": 6.19, "c": 3.013}, "sites": [["Os", "2a", 0, 0, 0], ["As", "4g", 0.1701, 0.3671, 0]]}}, "measured": ["Measured at an unlisted temperature: a = 5.412 Å, b = 6.190 Å and c = 3.013 Å (Acta Chemica Scandinavica A 31, 253, 1977; COD 9009917). The relaxed volume is 1.9% larger. In the measured cell, the relaxed fractional coordinates put every atom within 0.02 Å of its measured place."], "notes_on_the_results": {"notes": ["Relaxed OsAs₂: space group Pnnm, 6 atoms in the primitive cell, 17.14 Å³ per atom, 10.98 g/cm³", "Neighbours: Os has 6 As (2 at 2.46 and 4 at 2.49 Å) and 2 Os at 3.03 Å [OsAs₆ octahedron, angles 75 to 105°]. As has 3 Os (1 at 2.46 and 2 at 2.49 Å) and 1 As at 2.50 Å.", "Formation energy: −0.205 eV per atom, from hcp Os (space group P6_3/mmc) and grey As (space group R-3m).", "Magnetism: no moments survive from a start with parallel spins.", "Band gap (optB86b-vdW): 0.60 eV, indirect, from a point near k = (0, 0.37, 0.19) to a point near k = (0.5, 0.5, 0.28). The least direct gap is 0.90 eV, at a point near k = (0.01, 0.26, 0.23). Here k is in the reciprocal axes of the conventional cell."]}, "run_times": {"this_calculation": ["The learned potential PET-MAD, first guess at the structure, which DFT may not use (6 atoms): 12 s on 4 vCPUs (AMD EPYC).", "VASP, optB86b-vdW single point, 3 runs (6 atoms): from 35 s (54 k-points, spin-polarised, light settings) to 53 s (200 k-points) on 16 vCPUs, summing to 2.3 min.", "The learned potential PET-OMat, finite-difference Hessian to precondition DFT's relaxation (6 atoms): 10 s on 4 vCPUs (AMD EPYC).", "VASP, optB86b-vdW relaxation (6 atoms, 90 k-points, 4 steps): 2.0 min on 16 vCPUs (Intel Xeon).", "VASP, optB86b-vdW single point with band energies (6 atoms, 200 k-points, bands at 339 k-points): 2.1 min on 16 vCPUs (AMD EPYC).", "Together these used 1.7 vCPU-hours."]}}